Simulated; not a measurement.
{"formula": "LaYPd4Al2", "space_group": "P-6m2", "property": "Bader charges", "method": {"name": "r²SCAN, with Bader's analysis of the density", "program": "our DFT code", "known_error": "In our tests on over 100 crystals, our DFT code's and VASP's mean charges of an element differed by 0.01 e in the median, and by about 0.3 e at most, in perchlorates, where our DFT code's match a calculation with all the electrons."}, "notes": ["Sites are numbered by element in the order of the structure's list, and are given only where an element's atoms differ by 0.05 e or more.", "A Bader charge is not an oxidation state: in a salt it's usually smaller, and in an alloy it also counts how the atoms share the space.", "Our own script averages the atoms' charges, and gives any maximum of the density on a bond between two like atoms of a non-metal or metalloid to those atoms.", "Electrons between the atoms, as in an electride, count as an atom's unless the density has a maximum there."], "values": {"mean_charges_e": {"La": 1.53, "Y": 1.76, "Pd": -1.52, "Al": 1.39}, "charges_of_unlike_sites_e": {"Pd1": -1.55, "Pd2": -1.49}, "mean_basin_volumes_Å3": {"La": 22.2, "Y": 15.1, "Pd": 24.7, "Al": 10.9}}, "structure": {"cell": {"a": 4.384, "c": 9.485}, "sites": [["La", "1a", 0, 0, 0], ["Y", "1d", "1/3", "2/3", 0.5], ["Pd", "2g", 0, 0, 0.3327], ["Pd", "2h", "1/3", "2/3", 0.1905], ["Al", "2i", "2/3", "1/3", 0.2637]], "relaxed_in": "r²SCAN", "starting_structure": "a calculated one from the Open Quantum Materials Database"}, "ground_state": {"method": "r²SCAN", "program": "our DFT code", "energy_above_hull_meV_per_atom": 7, "magnetic_order": "none"}, "run_times": {"this_property": ["Our DFT code, r²SCAN single point with Bader charges (8 atoms, 726 k-points): 34 s on 4 vCPUs (AMD EPYC)."]}}